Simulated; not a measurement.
{"series": "on bare Mo(110): HY dissociates at a bond to H", "what_changes": "the molecule HY", "about": "These values are gathered from the members' own records, and the series may have further members that aren't given here. A pair of members is compared in the methods that have both. The methods disagree on it if two put it in opposite orders, each by more than any stated margin, and it's otherwise too close to tell if one is within that margin. Signs are counted likewise. A percentage is null where the mean size is within the margin. Agreement between methods doesn't show that they're right.", "quantities": [{"quantity": "the barrier from the lowest earlier minimum on the surface to the saddle, in eV", "methods_and_checks": ["Plane-wave PAW DFT on slabs in the DFT code, with no zero-point terms. A learned potential proposed the structures, r²SCAN+rVV10 converged them, and any other method is a single point on those. This sort of step missed our check against measurements. Against 10 barriers from the gas to the dissociation of H₂, CH₄ and NH₃ on elemental metals, derived from experiments, r²SCAN+rVV10 was off by 0.34 eV on average (55% of their mean size), and too low in 9. Of 24 differences over 0.3 eV between those cases, r²SCAN+rVV10 had the right sign in 24, and was off by 0.26 eV (35%) on average. Most of the references are for a rigid face, where ours relaxes. That of H₂ on Ru is on the way in from the gas, where ours is a later saddle. No precursor was checked. RPBE has no dispersion term, so can put a state that dispersion binds, as it does a large adsorbed molecule, far too high. The methods' agreement is therefore also counted without it."], "members": [{"member": "EtSH", "note": "A path with no barrier was found."}, {"member": "H₂", "r²SCAN+rVV10": 0.04, "rev-vdW-DF2": 0.06, "RPBE": 0.06}, {"member": "H₂O", "r²SCAN+rVV10": 0.37, "rev-vdW-DF2": 0.37, "RPBE": 0.54}, {"member": "NH₃", "r²SCAN+rVV10": 0.77, "rev-vdW-DF2": 0.76, "RPBE": 0.93}, {"member": "N₂H₄", "r²SCAN+rVV10": 0.6, "rev-vdW-DF2": 0.58, "RPBE": 0.7}, {"member": "aniline", "r²SCAN+rVV10": 0.92, "rev-vdW-DF2": 0.9, "RPBE": 0.86}], "agreement": {"margin": 0.03, "all methods but RPBE": {"on_each_member's_sign": {"agree": 5, "disagree": 0}, "on_each_pair's_order": {"agree": 10, "disagree": 0}}, "all methods": {"on_each_member's_sign": {"agree": 5, "disagree": 0}, "on_each_pair's_order": {"agree": 9, "disagree": 1}}, "rev-vdW-DF2 against r²SCAN+rVV10": {"on_each_member's_sign": {"agree": 5, "disagree": 0}, "on_each_pair's_order": {"agree": 10, "disagree": 0}, "mean_difference": -0.006, "mean_absolute_difference_as_percent_of_the_mean_size": 2.6, "mean_absolute_difference_in_changes_between_members_as_percent_of_their_mean_size": 4.6}, "RPBE against r²SCAN+rVV10": {"on_each_member's_sign": {"agree": 5, "disagree": 0}, "on_each_pair's_order": {"agree": 9, "disagree": 1}, "mean_difference": 0.078, "mean_absolute_difference_as_percent_of_the_mean_size": 18.9, "mean_absolute_difference_in_changes_between_members_as_percent_of_their_mean_size": 27.8}}}, {"quantity": "the largest rise on the whole way from the reactants to the products, any desorption included, in eV", "methods_and_checks": ["Plane-wave PAW DFT on slabs in the DFT code, with no zero-point terms. A learned potential proposed the structures, r²SCAN+rVV10 converged them, and any other method is a single point on those. This sort of step missed our check against measurements. Against 10 barriers from the gas to the dissociation of H₂, CH₄ and NH₃ on elemental metals, derived from experiments, r²SCAN+rVV10 was off by 0.34 eV on average (55% of their mean size), and too low in 9. Of 24 differences over 0.3 eV between those cases, r²SCAN+rVV10 had the right sign in 24, and was off by 0.26 eV (35%) on average. Most of the references are for a rigid face, where ours relaxes. That of H₂ on Ru is on the way in from the gas, where ours is a later saddle. No precursor was checked. RPBE has no dispersion term, so can put a state that dispersion binds, as it does a large adsorbed molecule, far too high. The methods' agreement is therefore also counted without it."], "members": [{"member": "EtSH", "note": "A path with no barrier was found. The rise from the adsorbed complex is unknown."}, {"member": "H₂", "r²SCAN+rVV10": 0.04, "rev-vdW-DF2": 0.06, "RPBE": 0.06}, {"member": "H₂O", "r²SCAN+rVV10": 0.37, "rev-vdW-DF2": 0.37, "RPBE": 0.54}, {"member": "NH₃", "r²SCAN+rVV10": 0.77, "rev-vdW-DF2": 0.76, "RPBE": 0.93}, {"member": "N₂H₄", "r²SCAN+rVV10": 0.6, "rev-vdW-DF2": 0.58, "RPBE": 0.7}, {"member": "aniline", "r²SCAN+rVV10": 0.92, "rev-vdW-DF2": 0.9, "RPBE": 0.86}], "agreement": {"margin": 0.03, "all methods but RPBE": {"on_each_member's_sign": {"agree": 5, "disagree": 0}, "on_each_pair's_order": {"agree": 10, "disagree": 0}}, "all methods": {"on_each_member's_sign": {"agree": 5, "disagree": 0}, "on_each_pair's_order": {"agree": 9, "disagree": 1}}, "rev-vdW-DF2 against r²SCAN+rVV10": {"on_each_member's_sign": {"agree": 5, "disagree": 0}, "on_each_pair's_order": {"agree": 10, "disagree": 0}, "mean_difference": -0.006, "mean_absolute_difference_as_percent_of_the_mean_size": 2.6, "mean_absolute_difference_in_changes_between_members_as_percent_of_their_mean_size": 4.6}, "RPBE against r²SCAN+rVV10": {"on_each_member's_sign": {"agree": 5, "disagree": 0}, "on_each_pair's_order": {"agree": 9, "disagree": 1}, "mean_difference": 0.078, "mean_absolute_difference_as_percent_of_the_mean_size": 18.9, "mean_absolute_difference_in_changes_between_members_as_percent_of_their_mean_size": 27.8}}}, {"quantity": "the saddle's energy from the gas, in eV", "methods_and_checks": ["Plane-wave PAW DFT on slabs in the DFT code, with no zero-point terms. A learned potential proposed the structures, r²SCAN+rVV10 converged them, and any other method is a single point on those. This sort of step missed our check against measurements. Against 10 barriers from the gas to the dissociation of H₂, CH₄ and NH₃ on elemental metals, derived from experiments, r²SCAN+rVV10 was off by 0.34 eV on average (55% of their mean size), and too low in 9. Of 24 differences over 0.3 eV between those cases, r²SCAN+rVV10 had the right sign in 24, and was off by 0.26 eV (35%) on average. Most of the references are for a rigid face, where ours relaxes. That of H₂ on Ru is on the way in from the gas, where ours is a later saddle. No precursor was checked. RPBE has no dispersion term, so can put a state that dispersion binds, as it does a large adsorbed molecule, far too high. The methods' agreement is therefore also counted without it."], "members": [{"member": "EtSH", "note": "A path with no barrier was found."}, {"member": "H₂", "r²SCAN+rVV10": -0.45, "rev-vdW-DF2": -0.34, "RPBE": -0.14}, {"member": "H₂O", "r²SCAN+rVV10": -0.43, "rev-vdW-DF2": -0.31, "RPBE": 0.25}, {"member": "NH₃", "r²SCAN+rVV10": -0.44, "rev-vdW-DF2": -0.36, "RPBE": 0.26}, {"member": "N₂H₄", "r²SCAN+rVV10": -1.29, "rev-vdW-DF2": -1.16, "RPBE": -0.22}, {"member": "aniline", "r²SCAN+rVV10": -2.55, "rev-vdW-DF2": -2.26, "RPBE": -0.42}], "agreement": {"margin": 0.03, "all methods but RPBE": {"on_each_member's_sign": {"agree": 5, "disagree": 0}, "on_each_pair's_order": {"agree": 7, "disagree": 0, "too_close_to_tell": 3}}, "all methods": {"on_each_member's_sign": {"agree": 3, "disagree": 2}, "on_each_pair's_order": {"agree": 7, "disagree": 0, "too_close_to_tell": 3}}, "rev-vdW-DF2 against r²SCAN+rVV10": {"on_each_member's_sign": {"agree": 5, "disagree": 0}, "on_each_pair's_order": {"agree": 7, "disagree": 0, "too_close_to_tell": 3}, "mean_difference": 0.146, "mean_absolute_difference_as_percent_of_the_mean_size": 14.1, "mean_absolute_difference_in_changes_between_members_as_percent_of_their_mean_size": 8.6}, "RPBE against r²SCAN+rVV10": {"on_each_member's_sign": {"agree": 3, "disagree": 2}, "on_each_pair's_order": {"agree": 7, "disagree": 0, "too_close_to_tell": 3}, "mean_difference": 0.978, "mean_absolute_difference_as_percent_of_the_mean_size": 94.8, "mean_absolute_difference_in_changes_between_members_as_percent_of_their_mean_size": 79.2}}}, {"quantity": "the adsorption energy, in eV", "methods_and_checks": ["Plane-wave PAW DFT on slabs in the DFT code, with no zero-point terms. A learned potential proposed the structures, r²SCAN+rVV10 converged them, and any other method is a single point on those. This sort of step missed our check against measurements. Against 10 barriers from the gas to the dissociation of H₂, CH₄ and NH₃ on elemental metals, derived from experiments, r²SCAN+rVV10 was off by 0.34 eV on average (55% of their mean size), and too low in 9. Of 24 differences over 0.3 eV between those cases, r²SCAN+rVV10 had the right sign in 24, and was off by 0.26 eV (35%) on average. Most of the references are for a rigid face, where ours relaxes. That of H₂ on Ru is on the way in from the gas, where ours is a later saddle. No precursor was checked. RPBE has no dispersion term, so can put a state that dispersion binds, as it does a large adsorbed molecule, far too high. The methods' agreement is therefore also counted without it."], "members": [{"member": "EtSH", "r²SCAN+rVV10": -1.91, "rev-vdW-DF2": -1.73, "RPBE": -0.87}, {"member": "H₂", "r²SCAN+rVV10": -0.5, "rev-vdW-DF2": -0.4, "RPBE": -0.2}, {"member": "H₂O", "r²SCAN+rVV10": -0.8, "rev-vdW-DF2": -0.68, "RPBE": -0.29}, {"member": "NH₃", "r²SCAN+rVV10": -1.22, "rev-vdW-DF2": -1.12, "RPBE": -0.67}, {"member": "N₂H₄", "r²SCAN+rVV10": -1.89, "rev-vdW-DF2": -1.74, "RPBE": -0.92}, {"member": "aniline", "r²SCAN+rVV10": -3.47, "rev-vdW-DF2": -3.16, "RPBE": -1.28}], "agreement": {"margin": 0.03, "all methods but RPBE": {"on_each_member's_sign": {"agree": 6, "disagree": 0}, "on_each_pair's_order": {"agree": 14, "disagree": 0, "too_close_to_tell": 1}}, "all methods": {"on_each_member's_sign": {"agree": 6, "disagree": 0}, "on_each_pair's_order": {"agree": 14, "disagree": 0, "too_close_to_tell": 1}}, "rev-vdW-DF2 against r²SCAN+rVV10": {"on_each_member's_sign": {"agree": 6, "disagree": 0}, "on_each_pair's_order": {"agree": 14, "disagree": 0, "too_close_to_tell": 1}, "mean_difference": 0.16, "mean_absolute_difference_as_percent_of_the_mean_size": 9.8, "mean_absolute_difference_in_changes_between_members_as_percent_of_their_mean_size": 7.0}, "RPBE against r²SCAN+rVV10": {"on_each_member's_sign": {"agree": 6, "disagree": 0}, "on_each_pair's_order": {"agree": 14, "disagree": 0, "too_close_to_tell": 1}, "mean_difference": 0.927, "mean_absolute_difference_as_percent_of_the_mean_size": 56.8, "mean_absolute_difference_in_changes_between_members_as_percent_of_their_mean_size": 60.8}}}, {"quantity": "the reaction energy, in eV", "methods_and_checks": ["Plane-wave PAW DFT on slabs in the DFT code, with no zero-point terms. A learned potential proposed the structures, r²SCAN+rVV10 converged them, and any other method is a single point on those. This sort of step missed our check against measurements. Against 10 barriers from the gas to the dissociation of H₂, CH₄ and NH₃ on elemental metals, derived from experiments, r²SCAN+rVV10 was off by 0.34 eV on average (55% of their mean size), and too low in 9. Of 24 differences over 0.3 eV between those cases, r²SCAN+rVV10 had the right sign in 24, and was off by 0.26 eV (35%) on average. Most of the references are for a rigid face, where ours relaxes. That of H₂ on Ru is on the way in from the gas, where ours is a later saddle. No precursor was checked. RPBE has no dispersion term, so can put a state that dispersion binds, as it does a large adsorbed molecule, far too high. The methods' agreement is therefore also counted without it."], "members": [{"member": "EtSH", "r²SCAN+rVV10": -3.67, "rev-vdW-DF2": -3.34, "RPBE": -2.45}, {"member": "H₂", "r²SCAN+rVV10": -1.63, "rev-vdW-DF2": -1.41, "RPBE": -1.16}, {"member": "H₂O", "r²SCAN+rVV10": -2.36, "rev-vdW-DF2": -2.09, "RPBE": -1.43}, {"member": "NH₃", "r²SCAN+rVV10": -2.13, "rev-vdW-DF2": -1.96, "RPBE": -1.32}, {"member": "N₂H₄", "r²SCAN+rVV10": -3.22, "rev-vdW-DF2": -2.99, "RPBE": -2.02}, {"member": "aniline", "r²SCAN+rVV10": -4.07, "rev-vdW-DF2": -3.67, "RPBE": -1.67}], "agreement": {"margin": 0.03, "all methods but RPBE": {"on_each_member's_sign": {"agree": 6, "disagree": 0}, "on_each_pair's_order": {"agree": 15, "disagree": 0}}, "all methods": {"on_each_member's_sign": {"agree": 6, "disagree": 0}, "on_each_pair's_order": {"agree": 13, "disagree": 2}}, "rev-vdW-DF2 against r²SCAN+rVV10": {"on_each_member's_sign": {"agree": 6, "disagree": 0}, "on_each_pair's_order": {"agree": 15, "disagree": 0}, "mean_difference": 0.27, "mean_absolute_difference_as_percent_of_the_mean_size": 9.5, "mean_absolute_difference_in_changes_between_members_as_percent_of_their_mean_size": 8.6}, "RPBE against r²SCAN+rVV10": {"on_each_member's_sign": {"agree": 6, "disagree": 0}, "on_each_pair's_order": {"agree": 13, "disagree": 2}, "mean_difference": 1.17, "mean_absolute_difference_as_percent_of_the_mean_size": 41.2, "mean_absolute_difference_in_changes_between_members_as_percent_of_their_mean_size": 63.1}}}]}